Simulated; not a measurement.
{"material": "amorphous Si₂Ta₂O₉ on Ge", "family": "amorphous insulators on silicon, germanium and other cubic channels", "design": {"channel": "Ge", "host": "Si", "guest": "Ta", "share": 0.5, "nitrogen": 0}, "what": "one cell of amorphous Si₂Ta₂O₉", "formula": "Ta16O72Si16", "method": "Quenched from the melt with the learned potential PET-MAD, which also gave the vibrations, and relaxed with its cell in r²SCAN (our DFT code). The gap with vibrations is from one snapshot, so its difference from the gap at rest is noisy. A gap is at Γ. It passes over one filled level for every 20 anions, and up to as many empty ones that are spread over fewer than ten atoms. The optical permittivity is from r²SCAN in VASP.", "check_against_measurements": {"summary": "This method failed its check, against internal photoemission from one group on 12 channels and photoemission from seven groups on silicon. Between channels, a change in the insulator's conduction edge over the channel's valence edge was 0.68 eV off (root mean square), where 0.5 was allowed and predicting no change gives 0.70. A change of insulator was 0.69 eV off for electrons, against 0.64, and 0.87 for holes, against 0.92. Without silica, both were about twice as far off as predicting no change. Against internal photoemission, the conduction edges of insulators other than silica lay 0.5 eV too low on silicon, on average, and 0.5 eV too high on germanium. Barriers for holes were 0.7 eV too high on average, and Al₂O₃'s and HfO₂'s on silicon 0.9 to 2.3 eV too high. Nine of the alloy channels weren't compared, SiGe among them. The channel's gap, which the barrier for electrons subtracts, is unchecked, as are the density, the permittivity and the bonds.", "properties": {}}, "caveats": ["By our own rule, a cell is partly crystallised if its cations' strongest Bragg peak is over half a perfect crystal's. Glassy ones have 0.15 to 0.4 of it, and some lie between.", "The hybrid's gaps of these glasses can miss those of real films by about 2 eV either way. Silica's is 9.9 eV against a measured 8.9 (Afanas'ev and Stesmans, 2000)."], "quench_ps": 13.8, "partly_crystallised": false, "density_g_cm3": 4.666, "optical_permittivity_zz": 2.974, "gap_ev": {"r2scan": 4.275, "hse06": 5.365, "dielectric_dependent_pbe0": 6.949, "dielectric_dependent_pbe0_with_vibrations": 6.491}, "cations": {"Si": {"anions_around": 4.0, "median_bond_angstrom": 1.619}, "Ta": {"anions_around": 5.312, "median_bond_angstrom": 1.935}}, "largest_force_left_ev_angstrom": 0.052, "structure_from_learned_potential": {"lattice_angstrom": [[11.769, 0.0, 0.0], [0.0, 11.769, 0.0], [0.0, 0.0, 11.769]], "sites_fractional": [["Si", 0.1517, 0.7482, 0.732], ["Si", 0.1151, 0.9996, 0.3581], ["O", 0.0508, 0.0688, 0.6734], ["O", 0.8397, 0.0408, 0.578], ["O", 0.577, 0.4271, 0.9833], ["O", 0.3342, 0.4029, 0.3501], ["O", 0.1087, 0.9769, 0.0031], ["Ta", 0.1614, 0.7178, 0.2415], ["O", 0.4261, 0.7192, 0.506], ["O", 0.835, 0.6093, 0.6434], ["Si", 0.7888, 0.8846, 0.071], ["O", 0.0681, 0.0169, 0.2294], ["O", 0.9061, 0.964, 0.8494], ["Ta", 0.4052, 0.3486, 0.7442], ["Si", 0.2415, 0.0348, 0.9783], ["Si", 0.0323, 0.9413, 0.1209], ["O", 0.5146, 0.2818, 0.8313], ["O", 0.0923, 0.4083, 0.0168], ["O", 0.2852, 0.7964, 0.1736], ["O", 0.2357, 0.1531, 0.0422], ["O", 0.3329, 0.1998, 0.6739], ["Si", 0.8343, 0.6212, 0.0686], ["Ta", 0.0453, 0.003, 0.8281], ["O", 0.5602, 0.0891, 0.5644], ["Ta", 0.409, 0.0842, 0.5548], ["O", 0.6625, 0.946, 0.4245], ["O", 0.1588, 0.2792, 0.2048], ["Ta", 0.1848, 0.2116, 0.762], ["O", 0.6384, 0.6549, 0.5428], ["O", 0.9102, 0.4275, 0.4216], ["O", 0.1415, 0.3377, 0.4335], ["O", 0.8561, 0.3335, 0.6664], ["O", 0.5681, 0.7533, 0.3439], ["O", 0.9031, 0.9579, 0.0846], ["Ta", 0.3917, 0.6572, 0.8516], ["O", 0.3825, 0.7334, 0.9916], ["Ta", 0.5963, 0.9065, 0.2827], ["Ta", 0.0152, 0.3536, 0.5242], ["O", 0.725, 0.897, 0.1944], ["O", 0.3841, 0.9827, 0.6839], ["O", 0.368, 0.9518, 0.4637], ["O", 0.2647, 0.3256, 0.8346], ["Ta", 0.2491, 0.2538, 0.3289], ["Ta", 0.9103, 0.5558, 0.3237], ["O", 0.2102, 0.7786, 0.6072], ["O", 0.9668, 0.2021, 0.5058], ["O", 0.5526, 0.6325, 0.8874], ["Ta", 0.2931, 0.8023, 0.4742], ["O", 0.9638, 0.5901, 0.0361], ["O", 0.8072, 0.5861, 0.1996], ["O", 0.6178, 0.1133, 0.9247], ["O", 0.4936, 0.8652, 0.156], ["O", 0.4159, 0.7659, 0.7437], ["Si", 0.9683, 0.0759, 0.5561], ["O", 0.3975, 0.5007, 0.7935], ["Si", 0.6447, 0.9899, 0.8696], ["Ta", 0.6148, 0.2663, 0.9663], ["O", 0.0219, 0.9944, 0.4587], ["O", 0.6814, 0.4744, 0.7899], ["O", 0.9373, 0.5051, 0.8053], ["Ta", 0.8207, 0.3966, 0.7982], ["O", 0.2341, 0.058, 0.8422], ["O", 0.0582, 0.812, 0.1553], ["Si", 0.5137, 0.1943, 0.2378], ["O", 0.7083, 0.9243, 0.9706], ["O", 0.2313, 0.6673, 0.8096], ["O", 0.0667, 0.184, 0.8784], ["O", 0.1621, 0.5914, 0.1418], ["O", 0.0328, 0.6559, 0.3283], ["Si", 0.5405, 0.666, 0.4475], ["Ta", 0.7004, 0.957, 0.5858], ["Ta", 0.464, 0.3801, 0.4296], ["O", 0.0301, 0.6914, 0.7111], ["O", 0.1975, 0.1071, 0.3805], ["O", 0.5489, 0.0645, 0.2664], ["O", 0.5176, 0.5318, 0.4122], ["O", 0.701, 0.0046, 0.7468], ["O", 0.3799, 0.218, 0.4586], ["O", 0.7672, 0.2963, 0.9191], ["O", 0.2574, 0.6842, 0.3716], ["O", 0.4595, 0.3807, 0.5953], ["O", 0.0316, 0.5, 0.6001], ["Si", 0.3808, 0.8364, 0.0857], ["Si", 0.9617, 0.5775, 0.6869], ["Si", 0.7721, 0.6862, 0.5474], ["O", 0.3771, 0.207, 0.2328], ["O", 0.8257, 0.6525, 0.4259], ["O", 0.5691, 0.8687, 0.6316], ["O", 0.8171, 0.754, 0.0515], ["O", 0.9959, 0.4634, 0.2146], ["O", 0.5745, 0.2338, 0.1179], ["O", 0.9682, 0.1928, 0.092], ["Si", 0.4752, 0.8902, 0.7269], ["Si", 0.6354, 0.5293, 0.9125], ["O", 0.1039, 0.2962, 0.6615], ["O", 0.1759, 0.8748, 0.3654], ["Si", 0.0557, 0.5104, 0.101], ["O", 0.5254, 0.9222, 0.8504], ["Ta", 0.0978, 0.2486, 0.0516], ["O", 0.1222, 0.8663, 0.7933], ["O", 0.7854, 0.8191, 0.5801], ["O", 0.3378, 0.9494, 0.018], ["O", 0.7525, 0.5575, 0.9783], ["O", 0.5571, 0.2897, 0.3337]]}, "structure_after_r2scan": {"lattice_angstrom": [[12.047, 0.344, -0.06], [0.344, 11.662, 0.187], [-0.06, 0.187, 11.404]], "sites_fractional": [["Si", 0.1398, 0.7446, 0.7512], ["Si", 0.1218, 0.0044, 0.3618], ["O", 0.9867, 0.0594, 0.6602], ["O", 0.8097, 0.043, 0.5286], ["O", 0.6268, 0.4256, 0.9983], ["O", 0.3328, 0.4, 0.3442], ["O", 0.1013, 0.9846, 0.0005], ["Ta", 0.1676, 0.7179, 0.2511], ["O", 0.4333, 0.7128, 0.5162], ["O", 0.8525, 0.5978, 0.6443], ["Si", 0.7981, 0.9103, 0.0753], ["O", 0.0899, 0.0288, 0.2243], ["O", 0.8953, 0.9933, 0.8835], ["Ta", 0.3875, 0.3633, 0.7494], ["Si", 0.2284, 0.0247, 0.9601], ["Si", 0.0361, 0.9524, 0.1262], ["O", 0.4916, 0.3257, 0.863], ["O", 0.1045, 0.4234, 0.0102], ["O", 0.2888, 0.7943, 0.183], ["O", 0.2363, 0.155, 0.9981], ["O", 0.3411, 0.2026, 0.6926], ["Si", 0.8448, 0.6548, 0.0451], ["Ta", 0.0199, 0.0147, 0.8172], ["O", 0.5585, 0.0786, 0.5587], ["Ta", 0.4103, 0.0813, 0.5724], ["O", 0.6491, 0.9114, 0.4297], ["O", 0.171, 0.268, 0.1916], ["Ta", 0.188, 0.2099, 0.7628], ["O", 0.6494, 0.6451, 0.5436], ["O", 0.911, 0.4408, 0.4143], ["O", 0.1352, 0.3385, 0.4157], ["O", 0.8662, 0.3171, 0.6544], ["O", 0.5638, 0.7342, 0.3357], ["O", 0.9047, 0.9766, 0.1169], ["Ta", 0.3903, 0.6591, 0.86], ["O", 0.4023, 0.716, 0.0119], ["Ta", 0.5985, 0.8888, 0.2773], ["Ta", 0.0107, 0.3437, 0.5092], ["O", 0.7305, 0.8788, 0.196], ["O", 0.4133, 0.0006, 0.7225], ["O", 0.3574, 0.9471, 0.5013], ["O", 0.2393, 0.3468, 0.8174], ["Ta", 0.2531, 0.2505, 0.329], ["Ta", 0.9146, 0.5757, 0.3155], ["O", 0.2064, 0.7696, 0.6259], ["O", 0.9485, 0.2037, 0.4737], ["O", 0.5473, 0.6072, 0.8712], ["Ta", 0.2936, 0.7941, 0.4942], ["O", 0.9721, 0.6121, 0.0164], ["O", 0.8216, 0.627, 0.1832], ["O", 0.5814, 0.1296, 0.8846], ["O", 0.4881, 0.8708, 0.153], ["O", 0.411, 0.7806, 0.7593], ["Si", 0.9365, 0.0757, 0.5267], ["O", 0.3673, 0.5208, 0.7754], ["Si", 0.6458, 0.0046, 0.8732], ["Ta", 0.6151, 0.2644, 0.9653], ["O", 0.0138, 0.9947, 0.4431], ["O", 0.7065, 0.4635, 0.7896], ["O", 0.9424, 0.4696, 0.8158], ["Ta", 0.8334, 0.362, 0.7974], ["O", 0.2072, 0.0401, 0.8167], ["O", 0.0639, 0.8202, 0.1633], ["Si", 0.5144, 0.1827, 0.2406], ["O", 0.7113, 0.989, 0.9973], ["O", 0.2305, 0.6945, 0.8476], ["O", 0.0538, 0.1957, 0.8613], ["O", 0.1645, 0.5982, 0.1426], ["O", 0.0388, 0.6601, 0.3351], ["Si", 0.5444, 0.6551, 0.4525], ["Ta", 0.6946, 0.949, 0.5864], ["Ta", 0.46, 0.3741, 0.4304], ["O", 0.0475, 0.6535, 0.7314], ["O", 0.2001, 0.1076, 0.393], ["O", 0.5551, 0.0518, 0.2719], ["O", 0.5182, 0.5224, 0.4189], ["O", 0.7072, 0.0025, 0.7479], ["O", 0.375, 0.2175, 0.4671], ["O", 0.7651, 0.2578, 0.9088], ["O", 0.2577, 0.677, 0.3899], ["O", 0.4531, 0.3786, 0.6005], ["O", 0.039, 0.4689, 0.6108], ["Si", 0.3795, 0.8297, 0.0891], ["Si", 0.9719, 0.5511, 0.6993], ["Si", 0.7781, 0.681, 0.5526], ["O", 0.3804, 0.1958, 0.2334], ["O", 0.8272, 0.6664, 0.4225], ["O", 0.5743, 0.8583, 0.646], ["O", 0.8321, 0.7907, 0.0158], ["O", 0.9975, 0.4791, 0.2045], ["O", 0.5749, 0.2199, 0.117], ["O", 0.9736, 0.2226, 0.0821], ["Si", 0.4924, 0.8867, 0.7503], ["Si", 0.6561, 0.5291, 0.9074], ["O", 0.113, 0.2456, 0.6296], ["O", 0.1853, 0.8767, 0.3774], ["Si", 0.0606, 0.5274, 0.0915], ["O", 0.5573, 0.903, 0.873], ["Ta", 0.1028, 0.2614, 0.0378], ["O", 0.0765, 0.8617, 0.7898], ["O", 0.7877, 0.8107, 0.5969], ["O", 0.3243, 0.9329, 0.0015], ["O", 0.7566, 0.596, 0.9619], ["O", 0.5524, 0.2776, 0.3371]]}, "run_times": ["r²SCAN and HSE06 on the channel's crystal in our DFT code (8 atoms): 44 s on 16 vCPUs (Intel Xeon).", "melt, quench and vibrations of the glass with PET-MAD, 6 runs (104 atoms): 1,718 to 2,191 s each on 4 vCPUs (AMD EPYC).", "r²SCAN relaxation of the glass in our DFT code, 6 runs (104 atoms): 182 to 539 s each on 16 vCPUs (AMD EPYC, Intel Xeon).", "levels of the glass in our DFT code, once with HSE06 and twice with dielectric-dependent PBE0, 6 runs (104 atoms): 229 to 577 s each on 16 vCPUs (AMD EPYC, Intel Xeon).", "melt and quench of the insulator on the channel with PET-MAD, 10 runs (234 atoms): 741 to 1,506 s each on 16 vCPUs (AMD EPYC, Intel Xeon).", "r²SCAN relaxation of the stack in our DFT code, 10 runs (234 atoms): 200 to 891 s each on 16 vCPUs (AMD EPYC, Intel Xeon)."]}